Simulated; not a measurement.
{"material": "I4/mmm In(101) on P3₁21 Te(10-10)", "family": "metals on semiconductors and insulators", "design": {"substrate": "Te", "film": "In", "fit": 1}, "method": "One abrupt interface between two stoichiometric slabs in vacuum, at 0 K, with the film strained to the substrate. Indices are on the axes of each space group's standard setting. Each crystal was relaxed beforehand in r²SCAN+rVV10 in VASP. The learned potential PET-MAD ranked its faces and endings, and with D3 chose the arrangement, and but for magnetic metals and some other magnets set the film's thinning and inner displacements and each slab's far face, which DFT holds as they are. r²SCAN+rVV10 in our DFT code (PAW, 480 eV, dipole correction) relaxed up to 6 Å on each side of the interface, and the same atoms of each slab alone, for up to three pairs of endings. The values are those of the pair with the highest work of separation less the cost of its two cuts, which is the potential's less what the bare slabs gain in DFT. Band edges are those of the unstrained bulk crystals in HSE06, plus any spin–orbit shift from r²SCAN in VASP, lined up by the atoms' potentials in each slab's middle, and followed to the interface along any field there.", "check_against_measurements": {"summary": "The barriers were compared with published measurements on 249 pairs, whatever face was measured and with a pair's two barriers related by its measured gap, and were 0.45 eV off for electrons and 0.53 for holes (root mean square), with the largest misses on wide gaps. Their differences between two substrates under one metal beat predicting none, though for electrons only narrowly without the gaps of over 5 eV, but those between two metals on one substrate didn't: they were 0.44 eV off against 0.38, though 70% of those measured at 0.2 eV or more had the right sign. The works were compared with those of 62 pairs, mostly from liquid drops on ceramics or glass and then raised by 28% (the median by which the solid metals' calculated surface energies exceed their liquids' measured surface tensions), and were 0.76 J/m² too high on average, most of all on nitrides, SiC and diamond, and their differences were worse than predicting none (1.04 against 0.54 J/m²). The dipole is unchecked. Where two metals' barriers were calculated to differ by 0.65 eV or more, the measured difference was typically a third of that, so a ranking of metals is the calculation's, and may not hold in real contacts. The 25 electron barriers that were calculated at 0.6 eV or less, with 1.5 eV or more for holes, were 0.5 eV too low on average. About a fifth of the library was added after this comparison: most of its magnets, ordered alloys and semimetals, every crystal of over 24 atoms, and those with Pr, Nd or a noble gas. Eleven electron barriers with those metals, seven of them Cr's, were then 0.77 eV off, or 0.43 without Cr on BN, which was 2.2 eV too low. Three more were stopped unfinished.", "properties": {"electron barrier": {"bar": "missed, with an error in a change of substrate of 0.63 eV, against a bar of 0.40 and 1.31 for predicting no change", "least_change_taken_as_resolved": "0.65 eV"}, "hole barrier": {"bar": "missed, with an error in a change of substrate of 0.80 eV, against a bar of 0.40 and 1.71 for predicting no change", "least_change_taken_as_resolved": "0.8 eV"}}, "failed": {"a barrier's change between two metals on one substrate": "an error of 0.44 eV, against a bar of 0.40 and 0.38 for predicting no change", "work of separation": "an error in a change of 1.04 J/m², against a bar of 0.45 and 0.54 for predicting no change"}}, "warnings": ["Nothing tests how far the two crystals would react in time, or whether this interface could be grown. Other faces, endings or oxygen contents can give very different values."], "caution": "Some of these results are doubtful; see the notes after them.", "substrate": {"formula": "Te", "space_group": "P3_121", "face": "(10-10)", "cells_in_the_ending": 1, "outer_planes_before_relaxing": "Te, Te at 1.0 Å, Te at 2.1 Å", "hse06_gap_eV": 0.41, "r2scan_rvv10_gap_without_spin_orbit_coupling_eV": 0.34, "spin_orbit_coupling_included": true, "bare_ionisation_energy_eV": 4.7, "bare_electron_affinity_eV": 4.29}, "film": {"formula": "In", "space_group": "I4/mmm", "face": "(101)", "cells_in_the_ending": 1, "outer_planes_before_relaxing": "In, In at 2.7 Å", "note": "The lattice lengths are the unstrained crystal's, and the bare levels the strained film's.", "bare_work_function_eV": 3.91}, "fit": "8 cells of In(101) on 3 of Te(10-10), with [10-1] along [0001], in 79.7 Å² and 94 atoms; the film is strained by +3.2% and +1.3% in the plane and −3.8% along its normal", "values": {"electron_barrier_eV": 0.49, "hole_barrier_eV": -0.08, "work_of_separation_J_per_m2": 0.65, "shortest_distance_across_A": 2.89, "interface_dipole_eV": -0.87}, "standard_errors": {"electron_barrier_eV": 0.2, "hole_barrier_eV": 0.2, "interface_dipole_eV": 0.2}, "definitions": {"electron_barrier_eV": "The substrate's conduction edge less the Fermi level.", "hole_barrier_eV": "The Fermi level less the substrate's valence edge.", "work_of_separation_J_per_m2": "The energy to part the interface into two relaxed slabs, with the film still strained.", "shortest_distance_across_A": "The shortest distance between an atom of the substrate and one of the film.", "interface_dipole_eV": "How far joining raises the film's levels against the substrate's, from where a common vacuum level puts them.", "standard_errors": "Rough allowances for tied endings, a field in a slab, charge in r²SCAN's bands or a semimetal's gap on the k-mesh. They aren't statistical, and leave out the method's own error."}, "search": ["the learned potential PET-MAD, with D3's dispersion, relaxed 32 placings, and has a work of separation of 0.73 J/m² for this one", "Te ends, before relaxing and in one cell of its face, in Te, Te at 1.0 Å, Te at 2.1 Å"], "other_endings": [], "bonding": "shortest distance across 2.89 Å (In–Te, the film's atom first); contacts within 1.17 times their covalent radii and 0.7 Å of both atoms' shortest: In–Te 17.6 per nm² at 2.89–3.09 Å", "structure": {"cell_A": [[0.0, 5.95, 0.0], [-13.4, 0.0, 0.0], [0.0, 0.0, 48.0]], "symbols": "Te Te Te Te Te Te Te Te Te Te Te Te Te Te Te Te Te Te Te Te Te Te Te Te Te Te Te Te Te Te Te Te Te Te Te Te Te Te Te Te Te Te Te Te Te Te Te Te Te Te Te Te Te Te In In In In In In In In In In In In In In In In In In In In In In In In In In In In In In In In In In In In In In In In", "substrate_atoms": 54, "positions_from_the_learned_potential_A": [[-6.18, 5.84, 6.52], [-7.86, 1.9, 7.44], [-6.12, 3.88, 8.55], [-8.36, 5.94, 10.44], [-5.65, 1.98, 11.46], [-8.34, 3.97, 12.48], [-6.11, 0.0, 14.3], [-7.88, 1.98, 15.33], [-6.11, 3.97, 16.35], [-8.34, 0.0, 18.17], [-5.65, 1.98, 19.19], [-8.34, 3.97, 20.22], [-6.11, 0.0, 22.04], [-7.88, 1.98, 23.06], [-5.95, 4.07, 24.21], [-8.44, 5.67, 25.77], [-5.77, 1.53, 26.91], [-7.69, 4.04, 29.1], [-1.72, 5.84, 6.52], [-3.4, 1.9, 7.44], [-1.65, 3.88, 8.55], [-3.89, 5.94, 10.44], [-1.18, 1.98, 11.46], [-3.87, 3.97, 12.48], [-1.64, 0.0, 14.3], [-3.42, 1.98, 15.33], [-1.64, 3.97, 16.35], [-3.87, 0.0, 18.17], [-1.18, 1.98, 19.19], [-3.87, 3.97, 20.22], [-1.64, 0.0, 22.04], [-3.42, 1.98, 23.06], [-1.48, 4.05, 24.19], [-4.05, 5.58, 25.86], [-1.44, 1.61, 26.64], [-3.35, 4.1, 29.41], [-10.65, 5.84, 6.52], [-12.33, 1.9, 7.44], [-10.58, 3.88, 8.55], [-12.83, 5.94, 10.44], [-10.12, 1.98, 11.46], [-12.81, 3.97, 12.48], [-10.57, 0.0, 14.3], [-12.35, 1.98, 15.33], [-10.57, 3.97, 16.35], [-12.81, 0.0, 18.17], [-10.12, 1.98, 19.19], [-12.81, 3.97, 20.22], [-10.57, 0.0, 22.04], [-12.35, 1.98, 23.06], [-10.42, 4.07, 24.2], [-12.98, 5.64, 25.96], [-10.25, 1.49, 26.91], [-11.93, 4.05, 29.39], [-0.92, 0.1, 41.48], [-2.59, 5.03, 38.83], [-2.59, 1.04, 36.3], [-0.92, 5.82, 33.87], [-12.83, 0.11, 31.25], [-2.59, 3.08, 41.48], [-4.27, 2.06, 38.83], [-4.27, 4.02, 36.3], [-2.56, 2.93, 33.7], [-0.94, 2.15, 29.41], [-4.27, 0.1, 41.48], [-5.94, 5.03, 38.83], [-5.94, 1.04, 36.3], [-4.39, 5.82, 33.76], [-2.45, 0.11, 31.3], [-5.94, 3.08, 41.48], [-7.62, 2.06, 38.83], [-7.62, 4.02, 36.3], [-6.03, 3.07, 33.72], [-4.49, 2.21, 31.31], [-7.62, 0.1, 41.48], [-9.29, 5.03, 38.83], [-9.29, 1.04, 36.3], [-7.63, 5.94, 33.6], [-5.71, 0.16, 29.42], [-9.29, 3.08, 41.48], [-10.97, 2.06, 38.83], [-10.97, 4.02, 36.3], [-9.24, 3.07, 33.76], [-7.69, 1.96, 31.17], [-10.97, 0.1, 41.48], [-12.64, 5.03, 38.83], [-12.64, 1.04, 36.3], [-10.89, 5.81, 33.75], [-9.68, 0.21, 29.42], [-12.64, 3.08, 41.48], [-0.92, 2.06, 38.83], [-0.92, 4.02, 36.3], [-12.81, 2.9, 33.71], [-10.86, 2.26, 31.4]], "relaxed_positions_A": [[-6.18, 5.84, 6.52], [-7.86, 1.9, 7.44], [-6.12, 3.88, 8.55], [-8.36, 5.94, 10.44], [-5.65, 1.98, 11.46], [-8.34, 3.97, 12.48], [-6.11, 0.0, 14.3], [-7.88, 1.98, 15.33], [-6.11, 3.97, 16.35], [-8.34, 0.0, 18.17], [-5.65, 1.98, 19.19], [-8.34, 3.97, 20.22], [-6.11, 0.0, 22.04], [-7.88, 1.98, 23.06], [-6.0, 4.02, 24.15], [-8.44, 5.53, 25.83], [-5.84, 1.31, 26.94], [-7.72, 3.94, 29.2], [-1.72, 5.84, 6.52], [-3.4, 1.9, 7.44], [-1.65, 3.88, 8.55], [-3.89, 5.94, 10.44], [-1.18, 1.98, 11.46], [-3.87, 3.97, 12.48], [-1.64, 0.0, 14.3], [-3.42, 1.98, 15.33], [-1.64, 3.97, 16.35], [-3.87, 0.0, 18.17], [-1.18, 1.98, 19.19], [-3.87, 3.97, 20.22], [-1.64, 0.0, 22.04], [-3.42, 1.98, 23.06], [-1.52, 4.01, 24.13], [-4.02, 5.5, 25.87], [-1.47, 1.43, 26.69], [-3.4, 4.02, 29.4], [-10.65, 5.84, 6.52], [-12.33, 1.9, 7.44], [-10.58, 3.88, 8.55], [-12.83, 5.94, 10.44], [-10.12, 1.98, 11.46], [-12.81, 3.97, 12.48], [-10.57, 0.0, 14.3], [-12.35, 1.98, 15.33], [-10.57, 3.97, 16.35], [-12.81, 0.0, 18.17], [-10.12, 1.98, 19.19], [-12.81, 3.97, 20.22], [-10.57, 0.0, 22.04], [-12.35, 1.98, 23.06], [-10.47, 4.02, 24.15], [-12.94, 5.56, 25.99], [-10.32, 1.26, 26.98], [-11.97, 3.91, 29.39], [-0.96, 0.1, 41.45], [-2.63, 5.03, 38.81], [-2.63, 1.04, 36.28], [-0.93, 5.9, 33.91], [-12.84, -0.02, 31.27], [-2.63, 3.08, 41.45], [-4.31, 2.06, 38.81], [-4.31, 4.02, 36.28], [-2.54, 2.93, 33.66], [-1.03, 2.05, 29.48], [-4.31, 0.1, 41.45], [-5.98, 5.03, 38.81], [-5.98, 1.04, 36.28], [-4.45, 5.82, 33.77], [-2.5, 0.01, 31.35], [-5.98, 3.08, 41.45], [-7.66, 2.06, 38.81], [-7.66, 4.02, 36.28], [-6.02, 3.02, 33.74], [-4.5, 2.16, 31.34], [-7.66, 0.1, 41.45], [-9.33, 5.03, 38.81], [-9.33, 1.04, 36.28], [-7.64, 5.83, 33.58], [-5.74, 0.06, 29.54], [-9.33, 3.08, 41.45], [-11.01, 2.06, 38.81], [-11.01, 4.02, 36.28], [-9.26, 3.03, 33.75], [-7.73, 1.86, 31.24], [-11.01, 0.1, 41.45], [-12.68, 5.03, 38.81], [-12.68, 1.04, 36.28], [-10.85, 5.78, 33.75], [-9.74, 0.07, 29.56], [-12.68, 3.08, 41.45], [-0.96, 2.06, 38.81], [-0.96, 4.02, 36.28], [-12.81, 2.94, 33.7], [-10.9, 2.18, 31.44]], "largest_force_eV_per_A": 0.026}, "notes_on_the_results": {"known_limit": "Against measurements of liquid metals on crystals with a gap, this method's works of separation did worse than predicting no change. They are those of ideal, clean faces, and can be many times the measured ones, above all on diamond, SiC and nitrides. ", "warnings": ["The Fermi level has reached r²SCAN's own valence band, whose carriers hold it back, so the barriers are less sure. The edges are read just behind the relaxed atoms.", "A negative barrier's size isn't reliable, since the edges were corrected after the charge had settled, and the k-mesh misses the band's extremum. It means that there is little or no barrier, and that the other is about the gap.", "The joined cell has rearranged, moving an atom of Te in Te by 1.7 Å and an atom of In in In by 1.9 Å, and another search could end elsewhere.", "The crystals have begun to react or mix, and the values include that. These atoms have lost at least half of their shortest bonds to their own crystal, and are bonded to the other: 3 Te of Te (from Te to In) and 3 In of In (from In to Te).", "The calculated cell of In differs in shape from its measured one by over 5%, so the fit and the strains may not be the real crystal's."]}, "run_times": ["structure search with the learned potential PET-MAD and D3 (94 atoms): 151 s on 16 vCPUs (Intel Xeon).", "r²SCAN+rVV10 potentials and edges of a bulk crystal in our DFT code (3 atoms): 4 s on 16 vCPUs (AMD EPYC).", "HSE06 band edges of a bulk crystal in our DFT code (3 atoms): 7 s on 16 vCPUs (AMD EPYC).", "r²SCAN+rVV10 relaxation of a slab in our DFT code, 3 runs (40 to 94 atoms): 43 to 479 s each on 16 vCPUs (Intel Xeon).", "r²SCAN+rVV10 single point of a slab in our DFT code, 3 runs (40 to 94 atoms): 39 to 276 s each on 16 vCPUs (AMD EPYC, Intel Xeon)."]}